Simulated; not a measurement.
{"material": "amorphous SiO₂/largely crystalline HfO₂ with an oxide layer of 75% Ho and 25% Ce", "family": "dipole layers between amorphous silica and largely crystalline hafnia", "design": {"dopant": "Ho", "codopant": "Ce", "share": 25}, "added_cations_1e14_per_cm2": {"Ce": 1.81, "Ho": 5.44}, "method": "Learned potentials made this structure. NEP89 quenched the two films, and PET-MAD relaxed them, and then, with every mass set to 25 u, melted the middle of the stack at 5000 K, held it at 3200 K for 4.5 ps, cooled it to 1400 K in 9 ps and then to 100 K, and relaxed it. r²SCAN in our DFT code at 500 eV (PAW, Γ point, dipole correction) then relaxed it for up to 12 steps, towards 0.12 eV/Å. Atoms tagged 0 stayed where the potentials put them, and those tagged 2 moved as one body. The undoped stacks' and crystalline oxides' values were calculated beforehand in our DFT code, with the same PAW files. A threshold shift is the vacuum step of a blank, which is the same stack with a layer of HfO₂, less this stack's. The learned potential is poor for open 4f shells, so it melted Y in place of Ho, and only the DFT relaxation tells the two apart. There Ho is trivalent, with its 4f electrons held in the core, so their levels are left out of the gap.", "check_against_measurements": "This method missed its check: for six elements, differences between mean shifts were 0.32 V off, where 0.25 was allowed and predicting no change gives 0.44. That supports a large change's direction, and not its size. The other quantities are unchecked. No measured shift was compared for Ce. No measured shift was compared for Ho.", "limits": "There is no silicon channel, gate metal or fixed charge, and the layer was put at the interface by hand. The potentials have no explicit long-range electrostatics. PET-MAD's energies favour large dipoles more than r²SCAN's do, so it probably exaggerates differences between layers. The slab's free faces can set its gap. The melt's height is fixed by an assumed volume for each oxide, which the added thickness mostly repeats.", "note": "This is one small glass. Its step scatters from glass to glass by 0.6 to 1.2 V, depending on the layer, so only the mean of many is a prediction. A state's shares are as our DFT code divides it among the atoms, and another division would give other shares.", "caution": "Some of these results are doubtful; see the notes after them.", "zero_of_the_shifts": "The blank only adds HfO₂ to HfO₂, which should shift nothing, yet its vacuum step lies 0.26 ± 0.05 V from that of the stack with no layer, for an unknown cause. So the zero of these shifts is unsure by about that much, and those from the blank were mostly more negative than the measured ones.", "threshold_shift_of_all_cells_V": {"mean": -0.411, "standard_error": 0.067, "cells": 126, "mean_from_the_stack_with_no_layer": -0.133}, "r2SCAN": {"vacuum_step_hafnia_less_silica_eV": -0.51, "slab_gap_eV": 1.454, "highest_filled_state_shares": {"O": 0.92, "Si": 0.01, "Hf": 0.01, "Ho": 0.04, "Ce": 0.03}, "lowest_empty_state_shares": {"O": 0.04, "Si": 0.0, "Hf": 0.0, "Ho": 0.0, "Ce": 0.96}, "threshold_shift_V": -1.345, "largest_force_left_eV_per_angstrom": 0.11, "dopants": {"Ce": {"effective_coordination_number": 4.84, "oxygen_bond_angstrom": 2.236, "share_of_its_oxygens_on_Si": 0.64, "share_of_its_oxygens_on_Hf": 0.27}, "Ho": {"effective_coordination_number": 5.19, "oxygen_bond_angstrom": 2.232, "share_of_its_oxygens_on_Si": 0.5, "share_of_its_oxygens_on_Hf": 0.5}}, "Si_O_Si_bridges": 41, "oxygens_on_one_Si": 14, "O_O_bonds": 0}, "structure_from_the_learned_potentials": {"cell_angstrom": [10.5, 10.5, 29.0], "elements": "O O O O O O O O O O Si O O Si O Si O Si Si Si O O Si O Si Si O O O O O O O O O Si Si Si Si O O O O Si Si Si Si O O O O O O Si O Si Si Si O Si Si O O O Si O O O O O O O Hf O O Hf O O O Hf Hf O Hf O Hf Hf Hf Hf O Hf O O Hf O O O Hf Hf Hf O O O O O O O O O O O O Hf Hf O Hf Hf O O O Hf O O Hf O O O O O Hf O O O O O O Hf O O Hf O O O O Hf O O Ho O O O O Ce O O Ho Ho O Ho O Ho Ce O Ho O O", "tags": "000000101001100110010111001110000001011111110011010100101011101010111111111211222211112211212122112222211112221211221211111121212122122122112222111111111111111111111", "positions_angstrom": [[5.554, 1.892, 6.046], [6.562, 4.452, 5.538], [10.26, 9.547, 7.484], [0.335, 1.472, 8.602], [4.855, 10.169, 7.411], [3.696, 0.195, 5.07], [6.445, 3.892, 11.786], [0.95, 10.071, 5.157], [3.479, 7.981, 12.973], [6.982, 8.707, 7.512], [5.445, 3.518, 6.34], [2.921, 9.474, 18.368], [4.928, 10.134, 11.922], [2.313, 3.588, 5.974], [0.058, 5.784, 7.749], [3.202, 7.257, 8.818], [3.501, 5.757, 14.421], [0.138, 5.9, 6.135], [1.889, 1.726, 8.206], [7.383, 6.972, 13.861], [4.656, 7.613, 8.316], [2.019, 8.154, 8.11], [9.72, 0.853, 16.17], [7.722, 3.541, 9.516], [2.177, 0.62, 5.53], [10.296, 10.442, 8.812], [8.481, 2.065, 11.504], [4.515, 9.945, 14.465], [0.216, 3.836, 12.946], [8.821, 9.131, 5.453], [3.919, 3.954, 5.883], [5.776, 3.847, 7.93], [0.394, 7.495, 5.785], [2.238, 0.575, 7.139], [6.264, 9.827, 5.27], [6.222, 10.391, 11.012], [7.304, 8.705, 5.898], [3.853, 9.55, 13.052], [0.918, 5.695, 9.162], [8.27, 4.351, 16.351], [8.969, 0.117, 9.731], [6.319, 5.682, 9.911], [2.903, 7.967, 10.3], [3.389, 6.321, 12.945], [7.601, 5.665, 5.98], [6.919, 4.729, 8.734], [8.923, 0.488, 11.343], [7.667, 8.546, 14.098], [7.612, 5.646, 7.603], [2.568, 5.757, 8.827], [9.173, 5.46, 5.534], [10.174, 0.254, 12.277], [2.057, 3.175, 7.522], [10.387, 9.056, 5.941], [0.824, 9.771, 9.892], [5.102, 0.3, 5.926], [6.092, 5.498, 11.522], [5.566, 8.991, 8.276], [0.743, 4.515, 10.279], [1.427, 8.337, 9.663], [7.213, 2.792, 10.863], [7.103, 7.134, 5.444], [6.182, 6.499, 14.899], [1.957, 2.213, 5.108], [1.314, 4.33, 11.854], [1.336, 4.87, 5.624], [5.956, 9.499, 9.729], [7.054, 6.506, 12.328], [2.033, 5.75, 12.213], [0.437, 7.084, 9.928], [2.899, 1.558, 9.422], [7.587, 10.145, 11.779], [4.707, 2.976, 18.625], [3.032, 6.912, 18.287], [10.038, 3.898, 18.438], [1.264, 7.238, 22.398], [6.6, 9.384, 18.25], [8.324, 1.687, 20.103], [8.263, 5.872, 23.873], [10.014, 4.573, 23.502], [4.766, 1.988, 22.4], [4.766, 5.869, 23.87], [9.996, 5.384, 19.798], [10.063, 6.805, 18.38], [1.363, 3.116, 18.198], [8.318, 8.199, 18.696], [6.512, 9.821, 23.5], [6.516, 4.576, 23.5], [9.901, 2.128, 15.139], [6.557, 0.356, 19.767], [6.512, 8.349, 22.108], [1.209, 1.727, 20.11], [1.263, 1.987, 22.402], [10.242, 1.388, 17.696], [1.262, 8.678, 23.923], [8.261, 0.62, 23.877], [4.749, 8.309, 18.606], [10.016, 0.373, 19.717], [10.011, 9.823, 23.5], [3.014, 3.098, 22.116], [10.014, 3.099, 22.114], [8.26, 8.678, 23.92], [4.767, 3.429, 23.927], [4.772, 9.78, 19.996], [1.333, 6.938, 20.295], [4.758, 6.975, 20.271], [4.76, 4.383, 20.117], [4.76, 0.619, 23.872], [10.014, 8.348, 22.11], [3.013, 8.35, 22.11], [3.179, 4.278, 18.083], [8.263, 7.237, 22.395], [3.044, 5.576, 19.816], [1.2, 9.704, 20.088], [4.762, 7.237, 22.396], [3.015, 4.573, 23.502], [3.072, 1.658, 18.147], [1.264, 5.868, 23.871], [8.294, 9.71, 20.081], [6.438, 5.532, 19.841], [1.54, 8.252, 16.556], [1.384, 4.432, 19.874], [1.209, 8.194, 18.669], [2.346, 3.056, 11.976], [8.264, 3.43, 23.927], [6.431, 6.857, 18.289], [10.011, 5.82, 21.915], [4.639, 8.7, 16.634], [8.264, 1.986, 22.402], [4.671, 1.765, 20.288], [1.263, 3.426, 23.93], [3.006, 0.571, 21.916], [4.578, 5.781, 11.935], [3.014, 5.822, 21.916], [10.009, 0.57, 21.917], [2.939, 0.42, 19.829], [4.763, 8.677, 23.924], [6.511, 0.571, 21.916], [7.079, 5.87, 16.537], [8.1, 4.462, 19.84], [1.26, 0.618, 23.874], [6.515, 5.821, 21.913], [6.516, 3.1, 22.113], [3.012, 9.824, 23.501], [6.249, 1.671, 18.238], [0.643, 6.29, 15.175], [3.661, 1.594, 11.277], [8.111, 7.705, 16.652], [2.354, 1.307, 15.105], [6.064, 1.546, 10.686], [0.166, 10.236, 15.402], [2.813, 10.002, 16.157], [6.159, 4.368, 17.904], [8.177, 0.404, 16.275], [8.105, 2.986, 18.132], [10.034, 4.458, 14.99], [8.688, 6.211, 14.424], [6.578, 9.437, 15.8], [1.259, 3.952, 16.386], [2.427, 5.854, 16.238], [0.935, 1.452, 13.624], [2.64, 0.07, 12.622], [9.965, 8.004, 15.416], [9.992, 9.324, 18.251], [8.211, 6.944, 20.278]]}, "structure_after_r2SCAN": {"cell_angstrom": [10.5, 10.5, 29.0], "elements": "O O O O O O O O O O Si O O Si O Si O Si Si Si O O Si O Si Si O O O O O O O O O Si Si Si Si O O O O Si Si Si Si O O O O O O Si O Si Si Si O Si Si O O O Si O O O O O O O Hf O O Hf O O O Hf Hf O Hf O Hf Hf Hf Hf O Hf O O Hf O O O Hf Hf Hf O O O O O O O O O O O O Hf Hf O Hf Hf O O O Hf O O Hf O O O O O Hf O O O O O O Hf O O Hf O O O O Hf O O Ho O O O O Ce O O Ho Ho O Ho O Ho Ce O Ho O O", "tags": "000000101001100110010111001110000001011111110011010100101011101010111111111211222211112211212122112222211112221211221211111121212122122122112222111111111111111111111", "positions_angstrom": [[5.554, 1.892, 6.046], [6.562, 4.452, 5.538], [10.26, 9.547, 7.484], [0.335, 1.472, 8.602], [4.855, 10.169, 7.411], [3.696, 0.195, 5.07], [6.369, 3.93, 11.773], [0.95, 10.071, 5.157], [3.38, 8.047, 12.948], [6.982, 8.707, 7.512], [5.445, 3.518, 6.34], [2.608, 9.579, 18.232], [4.854, 10.177, 11.87], [2.313, 3.588, 5.974], [0.058, 5.784, 7.749], [3.2, 7.264, 8.816], [3.312, 5.846, 14.431], [0.138, 5.9, 6.135], [1.889, 1.726, 8.206], [7.206, 7.055, 13.733], [4.656, 7.613, 8.316], [2.027, 8.168, 8.099], [9.441, 0.926, 16.034], [7.721, 3.571, 9.539], [2.177, 0.62, 5.53], [10.296, 10.442, 8.812], [8.419, 2.091, 11.51], [4.413, 10.035, 14.403], [0.101, 3.908, 12.909], [8.821, 9.131, 5.453], [3.919, 3.954, 5.883], [5.776, 3.847, 7.93], [0.394, 7.495, 5.785], [2.238, 0.575, 7.139], [6.264, 9.827, 5.27], [6.167, 10.43, 10.99], [7.304, 8.705, 5.898], [3.765, 9.621, 12.992], [0.906, 5.711, 9.159], [8.023, 4.505, 16.265], [8.952, 0.141, 9.705], [6.2, 5.66, 9.86], [2.898, 7.978, 10.293], [3.279, 6.378, 12.937], [7.601, 5.665, 5.98], [6.919, 4.729, 8.734], [8.872, 0.519, 11.312], [7.361, 8.636, 14.0], [7.612, 5.646, 7.603], [2.557, 5.768, 8.829], [9.173, 5.46, 5.534], [10.136, 0.304, 12.231], [2.057, 3.175, 7.522], [10.387, 9.056, 5.941], [0.823, 9.782, 9.89], [5.102, 0.3, 5.926], [5.97, 5.525, 11.473], [5.566, 8.991, 8.276], [0.689, 4.537, 10.264], [1.425, 8.351, 9.65], [7.156, 2.826, 10.868], [7.103, 7.134, 5.444], [6.002, 6.476, 14.707], [1.957, 2.213, 5.108], [1.228, 4.386, 11.843], [1.336, 4.87, 5.624], [5.945, 9.505, 9.725], [6.919, 6.603, 12.187], [1.926, 5.818, 12.189], [0.425, 7.108, 9.901], [2.883, 1.573, 9.439], [7.537, 10.184, 11.745], [4.386, 3.07, 18.51], [2.703, 7.009, 18.186], [9.723, 3.988, 18.344], [0.923, 7.344, 22.274], [6.272, 9.484, 18.12], [7.998, 1.791, 19.96], [7.922, 5.978, 23.75], [9.673, 4.678, 23.379], [4.425, 2.094, 22.277], [4.425, 5.975, 23.746], [9.677, 5.49, 19.673], [9.75, 6.89, 18.223], [1.043, 3.208, 18.107], [7.991, 8.302, 18.568], [6.171, 9.927, 23.376], [6.176, 4.682, 23.377], [9.638, 2.204, 15.002], [6.235, 0.461, 19.644], [6.171, 8.455, 21.984], [0.867, 1.827, 19.981], [0.922, 2.093, 22.278], [9.906, 1.484, 17.564], [0.922, 8.784, 23.799], [7.921, 0.725, 23.754], [4.426, 8.393, 18.51], [9.685, 0.475, 19.596], [9.671, 9.929, 23.377], [2.674, 3.204, 21.993], [9.673, 3.205, 21.991], [7.92, 8.784, 23.796], [4.426, 3.535, 23.803], [4.445, 9.881, 19.873], [0.982, 7.029, 20.167], [4.424, 7.077, 20.15], [4.443, 4.479, 19.998], [4.419, 0.725, 23.749], [9.673, 8.454, 21.987], [2.673, 8.456, 21.987], [2.857, 4.387, 17.971], [7.922, 7.343, 22.272], [2.721, 5.667, 19.709], [0.878, 9.802, 19.962], [4.422, 7.343, 22.272], [2.674, 4.678, 23.379], [2.749, 1.777, 18.057], [0.924, 5.974, 23.747], [7.966, 9.806, 19.952], [6.11, 5.634, 19.738], [1.24, 8.293, 16.453], [1.065, 4.53, 19.766], [0.89, 8.29, 18.567], [2.26, 3.113, 11.982], [7.924, 3.536, 23.804], [6.089, 6.952, 18.179], [9.67, 5.926, 21.791], [4.332, 8.685, 16.512], [7.923, 2.092, 22.279], [4.349, 1.864, 20.162], [0.922, 3.532, 23.806], [2.665, 0.677, 21.792], [4.462, 5.779, 11.944], [2.673, 5.928, 21.793], [9.668, 0.676, 21.794], [2.614, 0.524, 19.707], [4.422, 8.783, 23.8], [6.17, 0.677, 21.793], [6.734, 5.925, 16.448], [7.764, 4.565, 19.688], [0.92, 0.724, 23.751], [6.174, 5.927, 21.789], [6.176, 3.206, 21.99], [2.671, 9.93, 23.377], [5.94, 1.776, 18.117], [0.405, 6.359, 15.103], [3.601, 1.667, 11.305], [7.779, 7.764, 16.524], [2.176, 1.338, 15.063], [6.01, 1.586, 10.664], [-0.068, 10.308, 15.32], [2.565, 9.95, 16.014], [5.836, 4.452, 17.757], [7.913, 0.43, 16.097], [7.795, 3.103, 18.029], [9.773, 4.56, 14.9], [8.564, 6.361, 14.23], [6.315, 9.486, 15.702], [0.951, 4.014, 16.269], [2.137, 5.9, 16.181], [0.779, 1.593, 13.589], [2.565, 0.155, 12.577], [9.698, 8.055, 15.385], [9.672, 9.412, 18.121], [7.886, 7.043, 20.143]]}, "notes_on_the_results": {"known_limit": "Where our DFT code holds a lanthanide's 4f shell in the core, it uses pslibrary's PAW files with an added f projector. That projector was set by agreement with VASP, so a repeat in VASP isn't wholly independent. "}, "run_times": ["melt and quench of 2 cells with the learned potential PET-MAD, 64 runs (165 atoms): 2,097 to 5,542 s each on 4 vCPUs (AMD EPYC, Intel Xeon).", "r²SCAN relaxation in our DFT code, 128 runs (165 atoms): 341 to 6,477 s each on 16 vCPUs (AMD EPYC, Intel Xeon).", "HSE06 single point in our DFT code, 4 runs (165 atoms): 601 to 777 s each on 16 vCPUs (AMD EPYC)."]}